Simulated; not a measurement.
{"formula": "TiVN", "space_group": "P2_1/c", "property": "electric field gradients and quadrupole couplings", "method": {"name": "r²SCAN", "program": "dft", "known_error": "In our tests on 74 crystals, 83 quadrupole couplings of various elements lay typically 10% from the measured ones, and within 25% four times in five, though small ones can be far off."}, "notes": ["The gradients are for atoms at rest. Vzz is the tensor's principal value of largest size. A coupling is the size of eQVzz/h, for the isotope's tabulated quadrupole moment Q (Stone, IAEA, INDC(NDS)-0833, 2021)."], "caution": "Some of these results are doubtful; see the notes after them.", "structure": {"cell": {"a": 5.005, "b": 4.603, "c": 5.818, "beta": 90.2}, "sites": [["Ti", "4e", 0.0829, 0.2475, 0.1266], ["V", "4e", 0.4203, 0.7402, 0.1145], ["N", "4e", 0.2616, 0.5039, 0.3744]], "relaxed_in": "r²SCAN", "starting_structure": "a calculated one from the Alexandria database"}, "values": {"sites": {"Ti": {"Vzz_1e21_V_per_m2": -3.85, "asymmetry": 0.74, "isotope": "49Ti", "quadrupole_coupling_size_MHz": 23.0, "highest_NQR_line_MHz": 4.64}, "V": {"Vzz_1e21_V_per_m2": -2.72, "asymmetry": 0.44, "Vzz_axis": "towards a neighbouring N", "isotope": "51V", "quadrupole_coupling_size_MHz": 3.42, "highest_NQR_line_MHz": 0.719}, "N": {"Vzz_1e21_V_per_m2": -0.42, "asymmetry": 0.76, "isotope": "14N", "quadrupole_coupling_size_MHz": 0.209, "highest_NQR_line_MHz": 0.196}}}, "ground_state": {"method": "r²SCAN", "program": "dft", "energy_above_hull_meV_per_atom": 97, "magnetic_order": "none"}, "notes_on_the_results": {"notes": ["By Löwdin's projections, V's d orbitals hold 3.88 electrons, and dxy + dx²−y² − (dxz + dyz)/2 − dz² is +0.09, with z along the axis of Vzz. These counts move charge from anions to cations, so they compare only between sites with like neighbours, and to about 0.03 electron. A positive imbalance makes Vzz more positive, but uneven p orbitals, which aren't counted, often outweigh it.", "At Ti and N, a coarser mesh of k-points may change the gradient by up to a quarter, or by 0.04 × 10²¹ V/m² where it is small.", "The remaining notes are on the crystal's structure and ground state.", "The crystal lies 97 meV per atom above another structure of this formula, one from our own calculations in space group P4/nmm."]}, "run_times": {"this_property": ["r²SCAN single point with electric field gradients, 2 runs (12 atoms): 13 s (672 k-points) and 27 s (1,344 k-points) on 16 vCPUs (Intel Xeon).", "r²SCAN single point (12 atoms, 672 k-points): 8 s on 16 vCPUs (AMD EPYC).", "Together these used 13 vCPU-minutes."]}}